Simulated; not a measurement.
{"formula": "V4Rh3Pt2", "space_group": "C2/m", "property": "plasma frequency and Fermi velocity", "method": {"name": "r²SCAN", "program": "The DFT code and BoltzTraP2 26.3.1", "known_error": "In our tests on 28 metals, its plasma frequencies missed the measured ones by 13% in the median and were mostly too high, most of all in the magnets Fe and FeSn, at 1.7 and 2.6 times the measured."}, "notes": ["The sums over the Fermi surface are at 300 K, without spin–orbit coupling, averaged over magnetic domains. The plasma frequency is Drude's, unscreened. All electrons are taken to have one mean free path λ, which isn't calculated. Correlations that make electrons heavier are left out.", "These are the figures of the magnetic order that is given, and can change much with that order.", "The remaining notes are on the crystal's structure and ground state.", "r²SCAN can give a metal moments that are too large, or that the real one lacks, and can choose the wrong order."], "caution": "Some of these results are doubtful; see the notes after them.", "values": {"plasma_frequency_eV": 2.51, "rms_fermi_velocity_1e5_m_per_s": 2.1, "resistivity_times_mean_free_path_1e-16_ohm_m2": 18.2, "lowest_plasma_frequency_eV": 2.11, "highest_plasma_frequency_eV": 2.75, "resistivity_times_mean_free_path_along_best_axis_1e-16_ohm_m2": 15.9, "resistivity_times_mean_free_path_along_worst_axis_1e-16_ohm_m2": 24.6}, "structure": {"cell": {"a": 8.442, "b": 3.853, "c": 8.037, "beta": 106.72}, "sites": [["V", "4i", 0.0128, 0, 0.3433], ["V", "4i", 0.3343, 0, 0.1102], ["Rh", "2a", 0, 0, 0], ["Rh", "4i", 0.336, 0, 0.4373], ["Pt", "4i", 0.3326, 0, 0.7822]], "relaxed_in": "r²SCAN", "starting_structure": "a calculated one from the Alexandria database"}, "ground_state": {"method": "r²SCAN", "program": "dft", "energy_above_hull_meV_per_atom": 57, "magnetic_order": "antiferromagnetic"}, "notes_on_the_results": {"notes": ["The plasma frequency is 2.75 eV at 6° from a, 2.64 along b and 2.11 at 6° from the normal to the ab plane, with a root mean square of 2.51. On their own k-mesh, these sums have 0.76 states per eV and atom at the Fermi level.", "The resistivity times λ is 15.9 × 10⁻¹⁶ Ω m² at 6° from a, 16.3 along b and 24.6 at 6° from the normal to the ab plane, with a harmonic mean of 18.2.", "A check of the slopes at some points suggests that the interpolation makes the plasma frequency about 4% too low.", "The remaining notes are on the crystal's structure and ground state.", "In its magnetic order, a distortion strains the crystal by up to 0.2% and shifts atoms by up to 0.03 Å, which is averaged out in the structure that is given."]}, "run_times": {"this_property": ["r²SCAN single point with band energies, 47 runs (18 atoms, 392 k-points, spin-polarised): from 1.7 min (bands at 163 k-points) to 4.0 min (bands at 380 k-points) on 16 vCPUs (AMD EPYC), summing to 2.0 h.", "BoltzTraP2, band interpolation and Boltzmann transport, 3 runs (18 atoms, 26 bands): from 5 s (163 irreducible k-points) to 9 s (1,171 irreducible k-points) on 4 vCPUs (AMD EPYC), summing to 20 s.", "BoltzTraP2, band interpolation and Boltzmann transport, 2 runs (18 atoms, 26 bands): 54 s (3,530 irreducible k-points) and 4.4 min (9,882 irreducible k-points) on 32 vCPUs (AMD EPYC).", "Together these used 35 vCPU-hours."]}}